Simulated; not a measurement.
{"formula": "Ag2Hg7P8Br6", "space_group": "C2/m", "property": "relaxed structure and formation energy", "method": {"name": "r²SCAN", "program": "dft", "known_error": "On compounds other than oxides and halides in our tests, it missed measured formation enthalpies by 0.06 eV per atom and volumes by 1.6% on average. Its competing phases and elements may have used any of our builds. Put on one zero, their energies agreed within 0.13 meV per atom in nine of ten, but about one magnetic run in fifty ended in another state."}, "notes": ["A learned potential took the relaxation's first steps, and DFT finished it. No distortion of lower symmetry was looked for, except any that an order of spins or orbitals brings, so the crystal may be unstable against one.", "The values with spin–orbit coupling rest on a further run, with no atom moved. All the others leave it out.", "The hull is built from a list of measured and predicted phases of these elements, in the same method. Most of those were relaxed by a learned potential and then loosely by DFT, which in a few left the potential's cell as it was.", "In our tests the cohesive energies of 22 transition metals missed by 0.4 eV per atom on average, and a compound carries its elements' errors in proportion.", "A label such as Hg1 counts that element's sites, in the structure's order.", "Our list of phases has no other structure of this formula, so none was compared.", "r²SCAN puts Cu's and Ag's filled d levels too high, so such a compound's gap is typically 0.6 to 1.1 eV too narrow, and can close."], "values": {"formation_energy_eV_per_atom": -0.323, "energy_above_hull_meV_per_atom": 0, "cohesive_energy_eV_per_atom": 2.24, "band_gap_eV": 1.01, "gap_is_direct": false, "least_direct_gap_eV": 1.08, "density_g_per_cm3": 6.82, "volume_Å3_per_atom": 24.84, "magnetic_order": "none", "formation_energy_with_spin_orbit_eV_per_atom": -0.331, "band_gap_with_spin_orbit_eV": 1.02, "least_direct_gap_with_spin_orbit_eV": 1.07, "dimensions_of_bonding": 3, "is_polar": false, "nearest_neighbours_Å": {"P–P": 2.15, "Hg–P": 2.41, "Ag–P": 2.6, "Ag–Br": 2.93}, "neighbours": {"Ag": "2 P at 2.60 Å (180° apart) and 4 Br (2 at 2.93 and 2 at 3.06 Å) [AgP₂Br₄ octahedron]", "Hg1": "2 P at 2.54 Å (180° apart) and 4 Br at 3.13 Å", "Hg2 and Hg3": "2 P at 2.41 to 2.43 Å (163 to 165° apart) and 3 Br at 3.07 to 3.45 Å [more P from 3.46 Å]", "P1": "2 P at 2.21 Å and 2 Hg at 2.43 and 2.54 Å", "P2": "1 P at 2.15 Å and 3 Hg at 2.41 Å", "P3": "2 P at 2.21 and 2.22 Å, 1 Hg at 2.43 Å and 1 Ag at 2.60 Å", "Br1": "2 Ag at 3.06 Å and 1 Hg at 3.07 Å", "Br2": "1 Ag at 2.93 Å and 4 Hg at 3.13 to 3.41 Å"}, "shortest_distances_of_other_pairs_Å": {"Ag–Hg": 3.74, "Hg–Hg": 3.88}, "lowest_mixture_of_other_formulas": [{"formula": "Ag2Hg3P4Br3", "space_group": "C2", "share_of_atoms": 0.503, "formation_energy_eV_per_atom": -0.309, "structure_is_from": "the Materials Project"}, {"formula": "Hg7P4Br6", "space_group": "P2_1/c", "share_of_atoms": 0.312, "formation_energy_eV_per_atom": -0.39, "structure_is_from": "the Materials Project"}, {"formula": "Hg2P3Br", "space_group": "Pbcn", "share_of_atoms": 0.151, "formation_energy_eV_per_atom": -0.226, "structure_is_from": "the Materials Project"}, {"formula": "AgP10", "space_group": "P-1", "share_of_atoms": 0.035, "formation_energy_eV_per_atom": -0.035, "structure_is_by_analogy": true}], "energy_above_that_mixture_meV_per_atom": -11}, "measured": ["Measured at 173 K: a = 12.866 Å, b = 10.956 Å, c = 8.079 Å and β = 100.90° (Oleneva et al., Inorganic Chemistry, 2005; COD 4310255). The relaxed volume is 2.2% larger. In the measured cell, the relaxed fractional coordinates put every atom within 0.05 Å of its measured place.", "Measured: volume 24.31 Å³/atom (173 K, diffraction)."], "structure": {"cell": {"a": 12.947, "b": 11.004, "c": 8.174, "beta": 101.17}, "sites": [["Ag", "4e", 0.25, 0.25, 0], ["Hg", "2c", 0, 0, 0.5], ["Hg", "4i", 0.2724, 0, 0.3701], ["Hg", "8j", 0.0511, 0.3186, 0.2637], ["P", "4i", 0.0862, 0, 0.2463], ["P", "4i", 0.4367, 0, 0.568], ["P", "8j", 0.0808, 0.1569, 0.0764], ["Br", "4i", 0.3549, 0, 0.0423], ["Br", "8j", 0.1575, 0.2057, 0.6481]], "relaxed_in": "r²SCAN", "before_relaxation": {"source": "a measured one from the Crystallography Open Database", "space_group": "C2/m", "cell": {"a": 12.866, "b": 10.956, "c": 8.079, "beta": 100.9}, "sites": [["Ag", "4e", 0.25, 0.25, 0], ["Hg", "2c", 0, 0, 0.5], ["Hg", "4i", 0.2733, 0, 0.3694], ["Hg", "8j", 0.0512, 0.318, 0.2641], ["P", "4i", 0.0867, 0, 0.2483], ["P", "4i", 0.4363, 0, 0.5688], ["P", "8j", 0.081, 0.1565, 0.0757], ["Br", "4i", 0.3568, 0, 0.0425], ["Br", "8j", 0.156, 0.2052, 0.6428]]}}, "notes_on_the_results": {"notes": ["Through its 2 P and 4 Br, Ag shares edges with 4 Hg, and corners with 2 Ag (Ag–Br–Ag 128°) and 8 Hg. Through its 2 P and 4 Br, Hg1 shares edges with 4 Hg, and corners with 4 Ag and 6 Hg (Hg–P/Br–Hg 103 to 147°). Through its 2 P and 3 Br, Hg2 shares edges with 2 Ag and 4 Hg, and corners with 3 Hg (Hg–P/Br–Hg 103 to 147°). Through its 2 P and 3 Br, Hg3 shares edges with 1 Ag and 5 Hg, and corners with 3 Ag.", "The formation energy is relative to fcc Ag, solid Hg, black P (measured enthalpies usually start from red P or else from white P, which lies higher) and solid Br₂.", "The relaxed crystal is itself among the listed phases, one from the Materials Project, and the Materials Project or the COD lists a sample in its space group.", "No moments survive from a start with parallel spins.", "The band gap is indirect, from a point near k = (0, 0.53, 0.5) to a point near k = (0.81, 0, −0.43). At their nearest, the two edges' k-points lie 0.29 Å⁻¹ apart. The least direct gap lies at the zone-boundary point k = (1, 0, −0.5). Here k is in the reciprocal axes of the conventional cell."]}, "run_times": {"relaxation_and_ground_state": ["r²SCAN single point, 2 runs (23 atoms): 15 s (12 k-points) and 22 s (18 k-points, spin-polarised) on 4 vCPUs (AMD EPYC).", "r²SCAN single point (23 atoms, 75 k-points): 15 s on 16 vCPUs (AMD EPYC).", "r²SCAN relaxation (23 atoms, 18 k-points, 7 steps): 16 s on 16 vCPUs (AMD EPYC).", "r²SCAN single point with band energies, 3 runs (23 atoms, 18 k-points): from 17 s (bands at 34 k-points) to 21 s (bands at 57 k-points) on 16 vCPUs (AMD EPYC), summing to 58 s.", "r²SCAN+SOC single point with band energies (23 atoms, 12 k-points, bands at 12 k-points): 24 s on 16 vCPUs (AMD EPYC).", "Together these used 33 vCPU-minutes."]}}